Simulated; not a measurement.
{"formula": "NiMnV2O7", "space_group": "C2", "property": "infrared spectrum", "method": {"name": "r²SCAN+U (U = 2.4 eV on Ni, 1.7 eV on Mn and 1 eV on V), from the harmonic vibrations at Γ and the Born charges, with those charges from Berry phases, and with the electronic permittivity in HSE06", "program": "dft", "known_error": "In our tests of r²SCAN on 200 measured infrared and Raman lines of 41 crystals, half of the frequencies were within 1.6% and nine in ten within 7%, soft ones worst, but no intensity was compared with a measurement; none of those tests was on a magnet."}, "notes": ["In our tests HSE06's electronic permittivity was 5% below the measured one in MnO, and 7 to 25% below PBEsol+U's in four oxides.", "By symmetry, the optical modes are 14A + 16B, seen in both Raman and infrared spectra.", "Only a few kinds of bond are examined in naming a mode's motion, so it may also stretch others.", "The lines are at their harmonic, transverse frequencies. Stability away from Γ wasn't calculated. Intensities are areas, averaged over directions and for a mole of the formula as it's written. A relative one has the largest as 100. Brackets give the direction of the field that is absorbed. Only the main shares of the kinetic energy are given.", "The remaining notes are on the crystal's structure and ground state.", "In our tests on oxides, the gap in r²SCAN with a U missed measured ones by 0.5 eV on average, and was about as often too wide as too narrow.", "r²SCAN+U can choose the wrong magnetic order, or give one to a crystal that really has none."], "caution": "Some of these results are doubtful; see the notes after them.", "values": {"infrared_active_lines": 30, "strongest_line_cm-1": 758, "its_intensity_km_per_mol": 3242, "total_intensity_km_per_mol": 13953, "highest_polar_longitudinal_frequency_cm-1": 1001, "lines": [{"frequency_cm-1": 17, "symmetry": "B (⊥ b)", "relative_intensity": 21, "raman_active": true, "kinetic_energy": "O 63%, V 31%", "motion": "bends V₂O₇ groups"}, {"frequency_cm-1": 100, "symmetry": "B (⊥ b)", "relative_intensity": 14, "raman_active": true, "kinetic_energy": "Mn 59%, O 32%", "motion": "stretches Mn–O"}, {"frequency_cm-1": 101, "symmetry": "A (∥ b)", "relative_intensity": 1, "raman_active": true, "kinetic_energy": "O 85%", "motion": "bends V₂O₇ groups"}, {"frequency_cm-1": 132, "symmetry": "B (⊥ b)", "relative_intensity": 1, "raman_active": true, "kinetic_energy": "O 61%, V 18%, Mn 15%", "motion": "turns V₂O₇ groups"}, {"frequency_cm-1": 167, "symmetry": "A (∥ b)", "relative_intensity": 1, "raman_active": true, "kinetic_energy": "O 54%, Mn 35%"}, {"frequency_cm-1": 173, "symmetry": "B (⊥ b)", "relative_intensity": 2, "raman_active": true, "kinetic_energy": "Ni 45%, Mn 31%, O 23%"}, {"frequency_cm-1": 185, "symmetry": "B (⊥ b)", "relative_intensity": 2, "raman_active": true, "kinetic_energy": "O 39%, Mn 21%, V 20%"}, {"frequency_cm-1": 197, "symmetry": "A (∥ b)", "relative_intensity": 0, "raman_active": true, "kinetic_energy": "O 51%, Ni 34%"}, {"frequency_cm-1": 222, "symmetry": "B (⊥ b)", "relative_intensity": 16, "raman_active": true, "kinetic_energy": "Ni 52%, O 35%"}, {"frequency_cm-1": 256, "symmetry": "A (∥ b)", "relative_intensity": 2, "raman_active": true, "kinetic_energy": "O 65%, Ni 26%", "motion": "stretches Ni–O"}, {"frequency_cm-1": 270, "symmetry": "A (∥ b)", "relative_intensity": 4, "raman_active": true, "kinetic_energy": "O 52%, V 28%", "motion": "bends V₂O₇ groups"}, {"frequency_cm-1": 282, "symmetry": "B (⊥ b)", "relative_intensity": 17, "raman_active": true, "kinetic_energy": "O 60%, Ni 25%"}, {"frequency_cm-1": 284, "symmetry": "A (∥ b)", "relative_intensity": 0, "raman_active": true, "kinetic_energy": "O 60%, V 20%, Mn 19%", "motion": "bends V₂O₇ groups"}, {"frequency_cm-1": 297, "symmetry": "B (⊥ b)", "relative_intensity": 0, "raman_active": true, "kinetic_energy": "O 85%", "motion": "bends V₂O₇ groups"}, {"frequency_cm-1": 308, "symmetry": "B (⊥ b)", "relative_intensity": 3, "raman_active": true, "kinetic_energy": "O 72%, V 20%", "motion": "bends V₂O₇ groups"}, {"frequency_cm-1": 348, "symmetry": "A (∥ b)", "relative_intensity": 0, "raman_active": true, "kinetic_energy": "O 75%, V 19%", "motion": "bends V₂O₇ groups"}, {"frequency_cm-1": 349, "symmetry": "B (⊥ b)", "relative_intensity": 4, "raman_active": true, "kinetic_energy": "O 56%, V 31%", "motion": "bends V₂O₇ groups"}, {"frequency_cm-1": 368, "symmetry": "A (∥ b)", "relative_intensity": 0, "raman_active": true, "kinetic_energy": "O 85%", "motion": "bends V₂O₇ groups"}, {"frequency_cm-1": 368, "symmetry": "B (⊥ b)", "relative_intensity": 0, "raman_active": true, "kinetic_energy": "O 94%", "motion": "bends V₂O₇ groups"}, {"frequency_cm-1": 386, "symmetry": "A (∥ b)", "relative_intensity": 2, "raman_active": true, "kinetic_energy": "O 72%, V 23%", "motion": "bends V₂O₇ groups"}, {"frequency_cm-1": 446, "symmetry": "B (⊥ b)", "relative_intensity": 14, "raman_active": true, "kinetic_energy": "O 92%", "motion": "bends V₂O₇ groups"}, {"frequency_cm-1": 474, "symmetry": "A (∥ b)", "relative_intensity": 1, "raman_active": true, "kinetic_energy": "O 71%, V 29%", "motion": "bends V₂O₇ groups"}, {"frequency_cm-1": 500, "symmetry": "A (∥ b)", "relative_intensity": 0, "raman_active": true, "kinetic_energy": "O 66%, V 33%", "motion": "bends V₂O₇ groups"}, {"frequency_cm-1": 640, "symmetry": "B (⊥ b)", "relative_intensity": 96, "raman_active": true, "kinetic_energy": "O 90%", "motion": "stretches V–O"}, {"frequency_cm-1": 758, "symmetry": "B (⊥ b)", "relative_intensity": 100, "raman_active": true, "kinetic_energy": "O 62%, V 38%", "motion": "stretches V–O antisymmetrically"}, {"frequency_cm-1": 765, "symmetry": "A (∥ b)", "relative_intensity": 46, "raman_active": true, "kinetic_energy": "O 68%, V 32%", "motion": "stretches V–O antisymmetrically"}, {"frequency_cm-1": 773, "symmetry": "A (∥ b)", "relative_intensity": 28, "raman_active": true, "kinetic_energy": "O 75%, V 25%", "motion": "stretches V–O"}, {"frequency_cm-1": 860, "symmetry": "B (⊥ b)", "relative_intensity": 12, "raman_active": true, "kinetic_energy": "O 73%, V 26%", "motion": "stretches V–O antisymmetrically"}, {"frequency_cm-1": 876, "symmetry": "A (∥ b)", "relative_intensity": 17, "raman_active": true, "kinetic_energy": "O 86%", "motion": "stretches V–O"}, {"frequency_cm-1": 904, "symmetry": "B (⊥ b)", "relative_intensity": 22, "raman_active": true, "kinetic_energy": "O 94%", "motion": "stretches V–O"}]}, "structure": {"cell": {"a": 6.437, "b": 8.61, "c": 4.966, "beta": 102.45}, "sites": [["Ni", "2a", 0, 0, 0], ["Mn", "2a", 0, 0.371, 0], ["V", "4c", 0.2407, 0.6738, 0.399], ["O", "2b", 0, 0.6416, 0.5], ["O", "4c", 0.0843, 0.1835, 0.2786], ["O", "4c", 0.2084, 0.8427, 0.2259], ["O", "4c", 0.2543, 0.0146, 0.8092]], "relaxed_in": "r²SCAN+U (U = 2.4 eV on Ni, 1.7 eV on Mn and 1 eV on V)", "starting_structure": "a calculated one from the Open Quantum Materials Database"}, "ground_state": {"method": "r²SCAN+U", "program": "dft", "energy_above_hull_meV_per_atom": 24, "magnetic_order": "antiferromagnetic"}, "notes_on_the_results": {"notes": ["The second strongest line, at 640 cm⁻¹, is 96% as strong as the strongest, so a small error could make them change places.", "The Born charges, as means over directions and each element's atoms, are 2.61 for Ni, 2.63 for Mn, 5.07 for V and −2.20 for O. A line's dipole needn't follow from the mean Born charges, since their principal values run from 4.17 to 6.54 for V and from −7.50 to −0.59 for O.", "The polar mode at 17 cm⁻¹ is so soft that a small error in the forces would move it far.", "The lowest vibration at Γ, at 17 cm⁻¹, is too near zero to tell whether the crystal would distort."]}, "run_times": {"this_property": ["r²SCAN+U finite-difference Γ-point phonons with their ground state (22 atoms, 75 k-points, spin-polarised): 14 min on 16 vCPUs (Intel Xeon).", "r²SCAN+U single point with Berry-phase polarisation, 37 runs (22 atoms, 108 k-points, spin-polarised): 24 s to 1.7 min each on 16 vCPUs, summing to 35 min.", "HSE06 single point (22 atoms, 18 k-points, spin-polarised): 36 s on 16 vCPUs (Intel Xeon).", "HSE06 DFPT permittivity and Born charges with their ground state (22 atoms, 18 k-points, further k-points of its own for the field's response, spin-polarised): 6.5 min on 32 vCPUs (Intel Xeon).", "Together these used 17 vCPU-hours."]}}